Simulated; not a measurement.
{"formula": "Ag5SbS4", "space_group": "Cmc2_1", "property": "relaxed structure and ground state", "method": {"name": "HSEsol", "program": "dft", "in_general": "The crystal is relaxed with density functional theory in a plane-wave PAW code, using HSEsol, a hybrid of PBEsol with a quarter of exact exchange at short range, with spin. DFT starts from a learned potential's guess (PET-MAD or PET-OMat) where that lies near the starting structure, and from the starting structure too where the guess goes far. A few collinear magnetic orders are tried wherever a moment survives, and the relaxation keeps the starting symmetry unless such an order lowers it. All this is at 0 K, for perfectly ordered crystals, without zero-point energy, spin–orbit coupling, a Hubbard U or long-range dispersion forces. Here r²SCAN relaxes each crystal first and searches its magnetic orders. HSEsol then relaxes it again on a coarser k-mesh, and its energy is corrected to the usual mesh by the change that r²SCAN shows between the two. In HSE06, where we tested it, that leaves an error of about 2 meV per atom in an insulator, and up to 20 in a metal. Where both functionals give a crystal no moments and a gap of over 0.15 eV, and r²SCAN shows that the coarser mesh displaces its structure, that is corrected in the same way.", "caveats": ["HSEsol keeps HSE06's screening length, which HSE06's authors chose partly by its agreement with 13 solids' measured band gaps, and this crystal may have been among them."]}, "values": {"volume_Å3_per_atom": 20.47, "density_g_per_cm3": 6.4, "formation_energy_eV_per_atom": -0.175, "band_gap_eV": 1.49, "least_direct_gap_eV": 1.49, "magnetic_order": "none"}, "structure": {"cell": {"a": 7.693, "b": 12.287, "c": 8.662}, "sites": [["Ag", "4a", 0, 0.1441, 0], ["Ag", "8b", 0.1928, 0.0606, 0.3498], ["Ag", "8b", 0.1869, 0.3775, 0.1607], ["Sb", "4a", 0, 0.3271, 0.5676], ["S", "4a", 0, 0.0246, 0.6517], ["S", "4a", 0, 0.4848, 0.9719], ["S", "8b", 0.2313, 0.2659, 0.3984]], "relaxed_in": "HSEsol", "starting_structure": "a measured one from the Crystallography Open Database", "before_relaxation": {"space_group": "Cmc2_1", "cell": {"a": 7.833, "b": 12.458, "c": 8.527}, "sites": [["Ag", "4a", 0, 0.1451, 0], ["Ag", "8b", 0.1861, 0.0648, 0.3393], ["Ag", "8b", 0.1856, 0.3769, 0.1554], ["Sb", "4a", 0, 0.3309, 0.5687], ["S", "4a", 0, 0.0276, 0.6461], ["S", "4a", 0, 0.4858, 0.964], ["S", "8b", 0.2294, 0.267, 0.4008]]}}, "measured": ["Measured at an unlisted temperature: a = 7.833 Å, b = 12.458 Å and c = 8.527 Å (Leitl et al., Mineralogical Magazine, 2009; COD 9013429). The relaxed volume is 1.6% smaller. In the measured cell, the relaxed fractional coordinates put every atom within 0.10 Å of its measured place."], "notes_on_the_results": {"notes": ["Relaxed Ag₅SbS₄: space group Cmc2_1, 20 atoms in the primitive cell, 20.47 Å³ per atom, 6.40 g/cm³", "Neighbours: Ag1 has 4 S (1 at 2.45, 2 at 2.50 and 1 at 3.36 Å) and 2 Ag at 3.20 Å [AgS₃ trigonal plane]. Ag2 has 4 S (3 at 2.50 to 2.65 and 1 at 3.04 Å) and 4 Ag at 2.93 to 3.20 Å. Ag3 has 4 S at 2.50 to 2.94 Å and 3 Ag (1 at 2.88, 1 at 2.93 and 1 at 2.95 Å) [AgS₄, with angles of 86 to 153°; 1 more S at 3.49 Å]. Sb has 3 S (2 at 2.43 and 1 at 2.46 Å) [SbS₃ trigonal pyramid]. S1 has 8 Ag (5 at 2.45 to 2.69 and 3 at 3.04 to 3.36 Å). S2 has 1 Sb at 2.46 Å and 4 Ag (2 at 2.55 and 2 at 2.65 Å). S3 has 1 Sb at 2.43 Å and 4 Ag (2 at 2.50, 1 at 2.57 and 1 at 2.94 Å). The shortest Ag–Sb distance is 3.57 Å.", "Formation energy: −0.175 eV per atom, from fcc Ag (space group Fm-3m), rhombohedral Sb (space group R-3m) and orthorhombic S₈ (space group Fddd).", "Magnetism: no moments.", "r²SCAN had relaxed the crystal to 21.25 Å³ per atom.", "Band gap (HSEsol): 1.49 eV, direct, at Γ. On this structure r²SCAN's gap is 1.03 eV, from a point near k = (0, 0.22, 0) to Γ, and its least direct gap is 1.05 eV. Here k is in the reciprocal axes of the conventional cell."]}, "run_times": {"this_calculation": ["r²SCAN single point, 3 runs (20 atoms): from 20 s (3×3×3 k-mesh) to 47 s (96 k-points) on 4 vCPUs, summing to 96 s.", "r²SCAN single point (20 atoms, 128 k-points): 14 s on 16 vCPUs (AMD EPYC).", "r²SCAN relaxation (20 atoms, 3×3×3 k-mesh, 7 steps): 16 s on 16 vCPUs (AMD EPYC).", "HSEsol relaxation (20 atoms, 3×3×3 k-mesh, 6 steps): 9.9 min on 16 vCPUs (AMD EPYC).", "r²SCAN single point with band energies (20 atoms, 36 k-points, bands at 54 k-points): 27 s on 16 vCPUs (AMD EPYC).", "r²SCAN single point with band energies (20 atoms, 36 k-points, bands at 18 k-points): 32 s on 4 vCPUs (Intel Xeon).", "HSEsol single point with band energies (20 atoms, 48 k-points, bands at 2 k-points): 6.8 min on 16 vCPUs (AMD EPYC).", "Together these used 4.8 vCPU-hours."]}}